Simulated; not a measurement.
{"material": "amorphous SiO₂/largely crystalline HfO₂ with an oxide layer of 75% Ta and 25% Ca", "family": "dipole layers between amorphous silica and largely crystalline hafnia", "design": {"dopant": "Ca", "codopant": "Ta", "share": 75}, "added_cations_1e14_per_cm2": {"Ca": 1.81, "Ta": 5.44}, "method": "Learned potentials made this structure. NEP89 quenched the two films, and PET-MAD relaxed them, and then, with every mass set to 25 u, melted the middle of the stack at 5000 K, held it at 3200 K for 4.5 ps, cooled it to 1400 K in 9 ps and then to 100 K, and relaxed it. r²SCAN at 500 eV (PAW, Γ point, dipole correction) then relaxed it for up to 12 steps, towards 0.12 eV/Å. Atoms tagged 0 stayed where the potentials put them, and those tagged 2 moved as one body. The undoped stacks' and crystalline oxides' values were calculated beforehand in the DFT code, with the same PAW files. A threshold shift is the vacuum step of a blank, which is the same stack with a layer of HfO₂, less this stack's.", "check_against_measurements": "This method missed its check: for six elements, differences between mean shifts were 0.32 V off, where 0.25 was allowed and predicting no change gives 0.44. That supports a large change's direction, and not its size. The other quantities are unchecked. No measured shift was compared for Ca.", "limits": "There is no silicon channel, gate metal or fixed charge, and the layer was put at the interface by hand. The potentials have no explicit long-range electrostatics. PET-MAD's energies favour large dipoles more than r²SCAN's do, so it probably exaggerates differences between layers. The slab's free faces can set its gap. The melt's height is fixed by an assumed volume for each oxide, which the added thickness mostly repeats.", "note": "This is one small glass. Its step scatters from glass to glass by 0.6 to 1.2 V, depending on the layer, so only the mean of many is a prediction. A state's shares are as the DFT code divides it among the atoms, and another division would give other shares.", "zero_of_the_shifts": "The blank only adds HfO₂ to HfO₂, which should shift nothing, yet its vacuum step lies 0.26 ± 0.05 V from that of the stack with no layer, for an unknown cause. So the zero of these shifts is unsure by about that much, and those from the blank were mostly more negative than the measured ones.", "threshold_shift_of_all_cells_V": {"mean": -0.268, "standard_error": 0.07, "cells": 128, "mean_from_the_stack_with_no_layer": -0.003}, "r2SCAN": {"vacuum_step_hafnia_less_silica_eV": -0.938, "slab_gap_eV": 4.07, "highest_filled_state_shares": {"O": 0.95, "Si": 0.0, "Hf": 0.05, "Ca": 0.0, "Ta": 0.0}, "lowest_empty_state_shares": {"O": 0.36, "Si": 0.01, "Hf": 0.08, "Ca": 0.01, "Ta": 0.54}, "threshold_shift_V": -0.702, "largest_force_left_eV_per_angstrom": 0.915, "dopants": {"Ca": {"effective_coordination_number": 5.94, "oxygen_bond_angstrom": 2.347, "share_of_its_oxygens_on_Si": 0.23, "share_of_its_oxygens_on_Hf": 0.62}, "Ta": {"effective_coordination_number": 4.9, "oxygen_bond_angstrom": 1.946, "share_of_its_oxygens_on_Si": 0.2, "share_of_its_oxygens_on_Hf": 0.64}}, "Si_O_Si_bridges": 46, "oxygens_on_one_Si": 5, "O_O_bonds": 0}, "HSE06_on_that_structure": {"vacuum_step_hafnia_less_silica_eV": -1.018, "slab_gap_eV": 5.209}, "structure_from_the_learned_potentials": {"cell_angstrom": [10.5, 10.5, 30.0], "elements": "O O Si O Si O Si O O O O Si O Si O O Si O O O O O O Si O O O O Si O O O Si Si Si O O Si O O Si O Si O O Si Si O O Si O Si Si O Si Si O O O O O O O O O O O Si O O Si Si O O Hf Hf O O O Hf Hf O O O O Hf Hf O Hf O Hf Hf O O O O O O O Hf Hf O O O O O O O O O Hf Hf O O O Hf Hf O O Hf O Hf O O O O Hf O Hf Hf O Hf Hf O O O O O Hf O Hf O O O Ca O O Ta O Ta O O O O Ta O Ta O Ta O O Ta O O O O O Ca O", "tags": "0000110011101101010100000011000010000101101100111010111101000110010010101112212211121221222121112122111121111221121212222122211122211222121212211111111111111111111111111", "positions_angstrom": [[2.664, 7.051, 7.708], [5.564, 3.476, 8.179], [6.219, 0.589, 7.209], [2.446, 10.055, 9.119], [4.247, 4.598, 12.731], [6.219, 10.09, 10.266], [6.163, 3.412, 6.679], [1.375, 8.033, 5.675], [7.291, 9.944, 12.773], [6.709, 6.814, 10.33], [9.824, 8.254, 11.787], [8.824, 4.387, 7.497], [5.002, 5.832, 12.038], [5.511, 2.25, 11.589], [7.292, 1.156, 8.321], [0.607, 5.716, 11.601], [5.41, 6.345, 6.185], [4.081, 7.159, 10.02], [6.736, 7.254, 5.876], [0.549, 10.13, 10.525], [0.376, 8.959, 7.927], [8.032, 5.595, 8.177], [9.531, 3.603, 8.737], [0.558, 3.048, 8.759], [3.46, 4.846, 8.758], [6.916, 9.828, 6.475], [5.351, 3.327, 12.824], [6.967, 1.998, 10.88], [0.179, 8.973, 6.328], [4.008, 6.889, 5.491], [3.392, 2.081, 8.78], [5.607, 4.732, 5.862], [1.183, 4.187, 11.753], [7.649, 8.38, 6.667], [3.836, 6.4, 8.635], [9.908, 4.815, 6.356], [5.872, 1.86, 6.212], [8.407, 0.32, 13.81], [5.21, 6.528, 7.784], [1.229, 7.715, 10.04], [9.728, 9.85, 11.388], [7.77, 8.082, 8.277], [5.3, 7.103, 11.092], [9.311, 6.617, 9.962], [9.162, 8.438, 6.029], [3.307, 0.58, 8.157], [7.902, 6.794, 9.231], [9.651, 0.165, 12.764], [0.428, 3.572, 13.075], [0.934, 4.253, 6.251], [2.776, 4.309, 12.138], [4.21, 3.451, 9.043], [7.333, 0.714, 9.893], [5.026, 0.79, 12.152], [1.137, 9.19, 9.348], [5.949, 9.926, 11.875], [0.987, 2.714, 5.629], [4.65, 3.182, 10.57], [1.383, 4.032, 7.78], [1.86, 5.415, 5.618], [4.829, 0.07, 7.905], [1.03, 3.308, 10.341], [8.688, 10.483, 10.308], [2.594, 0.757, 6.702], [7.766, 3.491, 6.697], [7.181, 1.352, 14.286], [0.278, 0.039, 5.822], [2.464, 6.873, 6.088], [5.256, 8.459, 11.983], [0.528, 1.597, 8.011], [0.022, 7.053, 10.906], [1.073, 1.298, 6.481], [7.583, 2.891, 19.766], [5.255, 4.212, 16.693], [6.212, 6.817, 18.689], [2.459, 8.694, 24.088], [0.989, 8.697, 22.694], [2.439, 8.135, 18.436], [8.96, 8.705, 22.487], [2.461, 1.692, 24.087], [8.966, 8.74, 20.418], [10.2, 7.026, 20.816], [4.88, 6.995, 20.755], [1.314, 10.445, 24.508], [10.207, 10.46, 20.762], [2.46, 5.19, 24.085], [10.377, 3.443, 22.972], [2.265, 2.317, 19.064], [7.714, 5.196, 24.072], [3.758, 6.943, 24.458], [5.123, 6.945, 22.982], [3.64, 1.617, 20.35], [3.757, 10.443, 24.463], [10.358, 3.992, 16.14], [7.724, 7.373, 17.264], [3.016, 0.091, 17.376], [8.96, 1.695, 22.49], [6.935, 2.046, 16.978], [0.992, 5.193, 22.689], [5.121, 10.444, 22.985], [3.659, 5.325, 20.444], [4.882, 10.403, 20.828], [5.132, 1.664, 18.921], [2.355, 7.063, 20.73], [3.706, 8.698, 22.502], [5.199, 5.086, 19.145], [7.541, 7.389, 20.054], [4.38, 3.436, 20.892], [2.475, 4.431, 16.755], [6.236, 8.696, 22.689], [5.124, 3.444, 22.982], [1.03, 3.671, 17.963], [10.148, 3.388, 20.889], [6.238, 1.693, 22.695], [4.861, 6.856, 17.092], [10.379, 6.945, 22.971], [3.543, 8.662, 20.3], [9.011, 6.948, 24.44], [6.567, 10.442, 24.507], [7.713, 8.696, 24.074], [8.964, 5.196, 22.487], [3.647, 8.583, 16.741], [1.313, 3.445, 24.509], [9.009, 10.447, 24.45], [3.71, 1.691, 22.501], [2.028, 5.048, 19.258], [1.265, 0.538, 18.368], [9.922, 8.344, 18.655], [7.715, 1.693, 24.078], [10.375, 10.447, 22.975], [3.758, 3.44, 24.458], [6.172, 10.44, 19.132], [9.157, 1.772, 20.324], [6.238, 5.196, 22.688], [6.568, 3.448, 24.503], [1.316, 6.942, 24.503], [5.095, 8.748, 18.821], [9.008, 3.446, 24.443], [0.985, 6.87, 19.231], [3.71, 5.19, 22.502], [6.212, 3.432, 18.358], [0.992, 1.696, 22.693], [6.569, 6.946, 24.502], [7.712, 10.437, 20.303], [6.378, 3.451, 14.922], [10.265, 1.946, 18.607], [0.108, 10.036, 16.957], [3.074, 0.951, 15.57], [9.582, 1.519, 14.696], [0.439, 2.692, 14.819], [4.205, 4.921, 14.315], [2.134, 1.918, 14.218], [5.43, 9.596, 16.284], [10.23, 5.386, 18.296], [6.637, 0.463, 15.977], [9.849, 7.295, 16.062], [9.155, 8.89, 16.847], [7.62, 10.074, 17.621], [3.842, 5.463, 16.103], [4.865, 1.498, 15.477], [2.411, 10.394, 20.029], [8.826, 5.75, 16.744], [2.849, 7.049, 15.729], [3.053, 9.723, 15.017], [7.941, 5.031, 15.371], [8.275, 9.839, 15.193], [7.544, 5.092, 18.162], [8.732, 5.087, 20.251], [1.441, 1.924, 16.564]]}, "structure_after_r2SCAN": {"cell_angstrom": [10.5, 10.5, 30.0], "elements": "O O Si O Si O Si O O O O Si O Si O O Si O O O O O O Si O O O O Si O O O Si Si Si O O Si O O Si O Si O O Si Si O O Si O Si Si O Si Si O O O O O O O O O O O Si O O Si Si O O Hf Hf O O O Hf Hf O O O O Hf Hf O Hf O Hf Hf O O O O O O O Hf Hf O O O O O O O O O Hf Hf O O O Hf Hf O O Hf O Hf O O O O Hf O Hf Hf O Hf Hf O O O O O Hf O Hf O O O Ca O O Ta O Ta O O O O Ta O Ta O Ta O O Ta O O O O O Ca O", "tags": "0000110011101101010100000011000010000101101100111010111101000110010010101112212211121221222121112122111121111221121212222122211122211222121212211111111111111111111111111", "positions_angstrom": [[2.664, 7.051, 7.708], [5.564, 3.476, 8.179], [6.219, 0.589, 7.209], [2.446, 10.055, 9.119], [4.211, 4.628, 12.655], [6.17, 10.101, 10.248], [6.163, 3.412, 6.679], [1.375, 8.033, 5.675], [7.2, 10.004, 12.757], [6.737, 6.837, 10.342], [9.813, 8.276, 11.782], [8.824, 4.387, 7.497], [5.007, 5.816, 11.954], [5.473, 2.259, 11.6], [7.292, 1.156, 8.321], [0.583, 5.723, 11.576], [5.41, 6.345, 6.185], [4.086, 7.192, 9.997], [6.736, 7.254, 5.876], [0.523, 10.172, 10.516], [0.376, 8.959, 7.927], [8.032, 5.595, 8.177], [9.531, 3.603, 8.737], [0.558, 3.048, 8.759], [3.46, 4.846, 8.758], [6.916, 9.828, 6.475], [5.271, 3.337, 12.839], [6.937, 1.991, 10.904], [0.179, 8.973, 6.328], [4.008, 6.889, 5.491], [3.392, 2.081, 8.78], [5.607, 4.732, 5.862], [1.158, 4.199, 11.728], [7.649, 8.38, 6.667], [3.836, 6.4, 8.635], [9.908, 4.815, 6.356], [5.872, 1.86, 6.212], [8.309, 0.382, 13.779], [5.21, 6.528, 7.784], [1.239, 7.756, 10.064], [9.703, 9.868, 11.377], [7.77, 8.082, 8.277], [5.308, 7.118, 11.061], [9.338, 6.656, 9.925], [9.162, 8.438, 6.029], [3.307, 0.58, 8.157], [7.913, 6.799, 9.228], [9.562, 0.182, 12.742], [0.443, 3.579, 13.054], [0.934, 4.253, 6.251], [2.756, 4.334, 12.055], [4.21, 3.451, 9.043], [7.301, 0.717, 9.896], [4.943, 0.801, 12.111], [1.12, 9.217, 9.353], [5.875, 9.943, 11.852], [0.987, 2.714, 5.629], [4.656, 3.207, 10.567], [1.383, 4.032, 7.78], [1.86, 5.415, 5.618], [4.829, 0.07, 7.905], [1.019, 3.304, 10.333], [8.647, 10.464, 10.297], [2.594, 0.757, 6.702], [7.766, 3.491, 6.697], [7.079, 1.404, 14.303], [0.278, 0.039, 5.822], [2.464, 6.873, 6.088], [5.227, 8.458, 11.973], [0.528, 1.597, 8.011], [0.023, 7.08, 10.906], [1.073, 1.298, 6.481], [7.445, 3.12, 19.725], [5.03, 4.308, 16.71], [6.17, 6.843, 18.167], [2.271, 8.726, 23.947], [0.8, 8.73, 22.554], [2.063, 8.309, 18.412], [8.771, 8.738, 22.347], [2.273, 1.725, 23.947], [8.788, 8.93, 20.246], [9.878, 7.069, 20.65], [4.627, 7.037, 20.771], [1.125, 10.478, 24.368], [10.108, 10.531, 20.521], [2.272, 5.223, 23.945], [10.189, 3.476, 22.832], [2.166, 2.333, 18.977], [7.526, 5.228, 23.931], [3.57, 6.975, 24.317], [4.935, 6.977, 22.842], [3.601, 1.594, 20.186], [3.569, 10.476, 24.322], [10.19, 4.043, 16.058], [7.706, 7.424, 16.914], [2.843, 0.16, 17.389], [8.772, 1.727, 22.349], [6.977, 2.306, 16.902], [0.804, 5.225, 22.548], [4.933, 10.477, 22.844], [3.564, 5.382, 20.303], [4.734, 10.323, 20.672], [5.174, 1.554, 18.828], [2.103, 7.002, 20.625], [3.517, 8.731, 22.361], [5.186, 5.273, 19.052], [7.045, 8.175, 19.479], [4.354, 3.462, 20.645], [2.298, 4.307, 16.416], [6.047, 8.728, 22.548], [4.936, 3.476, 22.841], [0.963, 3.682, 17.863], [9.99, 3.428, 20.768], [6.049, 1.725, 22.555], [4.877, 7.02, 16.646], [10.19, 6.977, 22.83], [3.265, 8.655, 20.252], [8.822, 6.98, 24.3], [6.379, 10.475, 24.366], [7.524, 8.728, 23.933], [8.775, 5.229, 22.346], [3.46, 8.627, 16.85], [1.125, 3.477, 24.368], [8.82, 10.48, 24.31], [3.521, 1.724, 22.361], [2.068, 5.146, 18.923], [1.072, 0.534, 18.413], [9.751, 8.382, 18.53], [7.527, 1.726, 23.937], [10.187, 10.48, 22.834], [3.569, 3.472, 24.317], [6.001, 10.126, 18.958], [8.946, 1.826, 20.169], [6.049, 5.228, 22.547], [6.38, 3.48, 24.362], [1.128, 6.974, 24.363], [4.606, 8.547, 18.7], [8.82, 3.478, 24.302], [0.774, 6.888, 19.113], [3.521, 5.223, 22.361], [5.999, 3.453, 18.413], [0.803, 1.728, 22.552], [6.381, 6.979, 24.361], [7.591, 10.66, 20.125], [6.263, 3.536, 14.942], [10.127, 1.989, 18.511], [0.129, 10.022, 16.826], [3.042, 0.952, 15.601], [9.497, 1.574, 14.628], [0.391, 2.686, 14.795], [4.089, 5.073, 14.209], [2.048, 1.794, 14.207], [5.425, 9.977, 16.894], [10.121, 5.356, 18.242], [6.699, 0.647, 16.111], [9.908, 7.26, 15.956], [9.174, 8.896, 16.68], [7.753, 10.222, 17.54], [3.64, 5.496, 15.984], [4.809, 1.556, 15.553], [2.264, 10.473, 20.044], [8.824, 5.71, 16.511], [2.488, 7.024, 16.048], [3.23, 9.697, 15.096], [7.868, 5.118, 15.134], [8.197, 9.887, 15.143], [7.452, 5.165, 17.935], [8.614, 5.085, 20.113], [1.299, 1.962, 16.502]]}, "run_times": ["melt and quench of 2 cells with the learned potential PET-MAD, 64 runs (169 atoms): 2,121 to 4,996 s each on 4 vCPUs (AMD EPYC, Intel Xeon).", "r²SCAN relaxation, 128 runs (169 atoms): 104 to 1,045 s each on 16 vCPUs (AMD EPYC, Intel Xeon).", "HSE06 single point, 4 runs (169 atoms): 406 to 755 s each on 16 vCPUs (AMD EPYC)."]}